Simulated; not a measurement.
{"formula": "Rb2Sr2NpO6", "space_group": "C2/m", "property": "electric field gradients and quadrupole couplings", "method": {"name": "r²SCAN+U (U = 1 eV on Np)", "program": "dft", "known_error": "In our tests on 74 crystals, none a known magnet or with a U, 83 quadrupole couplings lay typically 10% from the measured ones, but small ones can be far off, and in four salts with nearly degenerate d orbitals Fe's Mössbauer splittings were mostly 1.6 to 3 times too large."}, "notes": ["The gradients are for atoms at rest. Vzz is the tensor's principal value of largest size. A coupling is the size of eQVzz/h, for the isotope's tabulated quadrupole moment Q (Stone, IAEA, INDC(NDS)-0833, 2021). A site's number counts its element's sites in the structure's order.", "Spin–orbit coupling is left out, which can move the gradients at and beside Np. In our tests it moved some heavy elements' by next to nothing, and Bi's in Bi₂Se₃ by over half.", "The gradients are those of the magnetic state, whose order, uneven filling of the orbitals or slight distortion can give a site a gradient or an asymmetry that the structure's symmetry forbids. Where it makes a site's atoms differ, the largest is given. An NQR line leaves out the hyperfine field of that order, which would split it.", "The remaining notes are on the crystal's structure and ground state.", "The ground state's moments on neptunium are the spins alone, without the orbital moments that spin–orbit coupling brings. The real moments on neptunium, and their order, may be quite different, or they may vanish.", "With spin–orbit coupling a gap in r²SCAN+U is usually too narrow, so it needn't be nearer the real one than the gap without.", "r²SCAN+U can choose the wrong magnetic order, or give one to a crystal that really has none."], "caution": "The crystal's structure or ground state is in some doubt; see the notes after the results.", "values": {"sites": {"Rb": {"Vzz_1e21_V_per_m2": -8.15, "asymmetry": 0.24, "Vzz_axis": "along c", "isotope": "87Rb", "quadrupole_coupling_size_MHz": 26.3, "highest_NQR_line_MHz": 13.3}, "Sr": {"Vzz_1e21_V_per_m2": 8.95, "asymmetry": 0.17, "isotope": "87Sr", "quadrupole_coupling_size_MHz": 66.0, "highest_NQR_line_MHz": 11.0}, "Np": {"Vzz_1e21_V_per_m2": null}, "O1": {"Vzz_1e21_V_per_m2": 2.5, "asymmetry": 0.13, "isotope": "17O", "quadrupole_coupling_size_MHz": 1.55, "highest_NQR_line_MHz": 0.462}, "O2": {"Vzz_1e21_V_per_m2": 2.77, "asymmetry": 0.12, "isotope": "17O", "quadrupole_coupling_size_MHz": 1.71, "highest_NQR_line_MHz": 0.513}}}, "structure": {"cell": {"a": 6.322, "b": 10.646, "c": 6.868, "beta": 107.48}, "sites": [["Rb", "4g", 0, 0.171, 0], ["Sr", "4h", 0, 0.337, 0.5], ["Np", "2c", 0, 0, 0.5], ["O", "4i", 0.2162, 0, 0.3244], ["O", "8j", 0.194, 0.1448, 0.6699]], "relaxed_in": "r²SCAN+U (U = 1 eV on Np)", "starting_structure": "a calculated one from the Alexandria database"}, "ground_state": {"method": "r²SCAN+U", "program": "dft", "energy_above_hull_meV_per_atom": 15, "magnetic_order": "ferromagnetic", "kind_of_order_is_decided_in_this_method": false}, "notes_on_the_results": {"notes": ["In 10²¹ V/m², Vzz comes out as +30.9 (asymmetry 0.35) at Np. That isn't given as a value, since the f shell may be partly filled, and this calculation can't be relied on for which of its orbitals are filled.", "The remaining notes are on the crystal's structure and ground state.", "The magnetic order is undecided, since the lowest states are too close to rank with confidence.", "The electrons with a U may settle in several states, and this is the lowest that a search found in this cell."]}, "run_times": {"this_property": ["r²SCAN+U single point with electric field gradients (11 atoms, 192 k-points, spin-polarised): 26 s on 16 vCPUs (Intel Xeon)."]}}